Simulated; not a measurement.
{"subject": "A step of wet etching: the Al–N bond of Al(OH)F(H₂O)–NHAl(OH)₂(H₂O), attacked in water by F⁻, with 3 further water molecules", "context": "The cluster is a free molecule that stands for one site of AlN, with no lattice to hold it. A metal starts with at most four neighbours here, fewer than it has in many solids, and so may react far more easily than its film. Its levels include its uptake of water, which is taken to be fast, so they aren't like for like with a nonmetal's. It can take up only the case's own few waters, which it shares with any second metal, so it may still have too few. The etchant is met in ammonium fluoride and buffered HF. Clusters and etchants are crossed systematically, so this needn't be a workable etch, and one step's rate isn't a film's etch rate.", "cluster_smiles": "[OH][Al]([OH])(<-[OH2])[NH:2][Al:1]([OH])(<-[OH2])[F]", "etchant_smiles": "[F-:3]", "numbered_atoms": "1 is the centre, 2 leaves it, and 3 or an atom like it attacks. Protons on N, O, S and halogens are free to move, so the names are of the starting forms.", "total_charge": -1, "method": {"search": "A learned potential (OrbMol-v2), with a correction for the solvent that we fitted to DFT, searched at random for the complexes, intermediates and saddles, with protons passing directly or by way of the other molecules. It kept only paths on which the named etchant breaks the named bond, though a water may bind the centre too, and which leave the cluster's other bonds whole. So an attack by another of the molecules, on another bond or on a capping group may be faster. It also left out structures with a further bridge to a metal, which can be much lower. Most of that search ran on a quicker network that we taught to copy the potential, which then refined the lowest. A second search tried more of the waters on each metal, and other ways of sharing them and their protons, at the minima and saddles of the likelier paths, and a third did so again at those that then seemed to decide the barrier. DFT converged those that seemed clearly lower, and ωB97M-V chose among them. B3LYP-D4 binds each of a metal's ligands about 10 kJ/mol more weakly than ωB97M-V. That, and its liking for H₃O⁺, were then allowed for in choosing those forms, the paths and the side wells. All structures are closed shells, so no path by way of radicals, or of the solid's own electrons and holes, was searched.", "structures_and_vibrations": "B3LYP-D4 in PySCF, in a C-PCM continuum of water with SMD's radii (but at least 2 Å for metals), then converged the lowest candidates, followed each saddle downhill to both its ends by relaxations in short steps, and gave the vibrations, by differences of its forces. Its basis is def2-SVP on H to F, and def2-TZVP on heavier atoms without the main groups' f functions, with diffuse functions on N, chalcogens and halogens. Every structure, vibration and energy here is from DFT or beyond. ", "energies": "Final energies are single points by PySCF, in the def2-TZVPD basis with density fitting, in SMD's continuum of water at 25 °C, with SMD18's radii for Br and I and at least 2 Å for each metal. Elements past Kr have def2's scalar-relativistic core potentials, and there is no other relativity, no spin–orbit coupling and no counterpoise correction. The second continuum is C-PCM, with 1.2 times the van der Waals radii (1.32 Å for H, and at least 2.4 Å for metals) and no surface tensions. The values in a vacuum are on the same structures. There most ions with two or more negative charges don't bind their last electrons, which only the basis holds in. CCSD(T) is a composite estimate of its basis limit in a vacuum, with ωB97M-V's solvation energy added: Hartree–Fock in quadruple zeta, MP2's correlation extrapolated from triple and quadruple zeta (both by PySCF), and Psi4's DLPNO-CCSD(T) less its local MP2 in triple zeta, with its normal cut-offs, but for a tight one on pairs and looser ones on triples. The bases are jun-cc-pV(n+d)Z for H, B to F and Al to Cl, cc-pwCVnZ for the d block, and aug-cc-pwCVnZ less its highest diffuse shell for the heavier p block, with core potentials from Cu on. The d block's outer cores and the heavier p block's d shells are correlated, and other cores are frozen. On 14 small reactions of ours, the local approximation was 0.014 eV (0.6% of their mean size) from canonical CCSD(T) on average, and at most 0.04 eV (3%), and bound every complex a little too weakly.", "charges_and_bond_orders": "Charges, Wiberg's bond orders (both in intrinsic atomic orbitals) and frontier levels are ωB97M-V's in SMD. Atoms are numbered by their lines in that point's own structure, and angles are in degrees.", "free_energies": "A free energy adds to each method's energy the zero-point and thermal terms of a rigid rotor and harmonic oscillator, with Grimme's free-rotor entropy for soft modes, at 1 mol/L. Each state is the lowest arrangement that was found for it, with no symmetry number or entropy of conformers, so values are for one bond. Changes of conformer and of hydrogen bonds, the moves of protons away from an intermediate's centre or within the reactants' and products' complexes, and a metal's uptake of water are all taken to be fast.", "barriers_and_rates": "The barrier is the largest rise in free energy along the path, from the separate reactants, their complex, or any intermediate that is reached before that rise's top. B3LYP-D4, with estimated thermal terms, judges which minima off the path are so reached. But where such a minimum seemed deep enough to raise the barrier, and its way in lay within about 30 kJ/mol of that top, ωB97M-V at 25 °C settles it for all methods. Every method's barrier is along the path that is lowest by ωB97M-V, which needn't be its own lowest. Rates are Eyring's, with no tunnelling or recrossing. The continuum is that of pure water at 25 °C at every temperature, which is a rough stand-in for a hot or concentrated bath, and its own entropy is counted in the energy. Bringing molecules together costs a gas's entropy here, so a barrier from the separate reactants probably grows too fast with temperature, by roughly 15 kJ/mol in 100 K, and these rates give no reliable activation energy."}, "known_errors": "These calculations missed their check against measurements, in every method. On 31 measured rates of molecules in water, ωB97M-V's barriers are 13 kJ/mol (17%) off on average, which is over a hundredfold in rate. It orders 49 of 53 clearly different pairs of molecules' rates rightly, but its differences are about as far off as the measured ones are large. Against 19 etch rates of Si, Ge and their compounds, each taken as one site's barrier, it's 27 kJ/mol (30%) off, and orders only 16 of 21 clear pairs rightly, so it doesn't predict selectivities. Its 22 activation energies are 30 kJ/mol (51%) too low on average. No molecule tested an oxidation, fluoride's attack on Si, or any bond of Si or Ge but Si–O, and nothing tested HfO₂, ZrO₂, a low-k film or any III–V compound but AlN. For metals, ωB97M-V's barriers are 15 kJ/mol (29%) too low on average for eight exchanges on dissolved Al and Ga. Against nine etch rates of metals' oxides they are 44 (54%) too low, and order only 8 of 14 clear pairs rightly. In our own tests, three new searches in place of the one, with an earlier and less thorough way of following them up, moved 102 barriers by 4 kJ/mol (6%) on average, 13 of them by over 10, and by at most 26. Converging and vibrating the structures again in a triple-zeta basis on every atom moved 21 smaller cases' barriers by 1.2 kJ/mol (1.4%) on average, and by at most 4. The forces leave out the grid's response. Adding it, on a finer grid, moved 34 structures' free energies by 0.3 kJ/mol on average (0.4% of a typical barrier), and by at most 3.", "separate_reactants": {"about": "The zero of every level is the cluster alone at 1 mol/L, and the etchant together with its waters at 1 mol/L, each in the continuum. The cluster's form has NH₂(Al)(Al) and OH(Al) in place of the named form's NH(Al)(Al) and OH₂(Al), since none was found that is clearly lower by ωB97M-V. Its metal has taken up no more water there, so the other levels include any that it then binds.", "cluster": {"centre": "Al6", "centre's_charge": 1.6, "centre's_neighbours": [{"atoms": "Al6–N5", "group": "NH₂(Al), which leaves", "length_ang": 1.918, "bond_order": 0.45, "charge": -1.07, "hydrogen_bonds_accepted": 0}, {"atoms": "Al6–O7", "group": "OH", "length_ang": 1.773, "bond_order": 0.55, "charge": -0.91, "hydrogen_bonds_accepted": 1, "angle_from_the_leaving_atom": 101}, {"atoms": "Al6–O8", "group": "OH", "length_ang": 1.739, "bond_order": 0.66, "charge": -0.99, "hydrogen_bonds_accepted": 0, "angle_from_the_leaving_atom": 112}, {"atoms": "Al6–F9", "group": "F", "length_ang": 1.705, "bond_order": 0.56, "charge": -0.66, "hydrogen_bonds_accepted": 0, "angle_from_the_leaving_atom": 108}], "highest_filled_eV": -10.97, "lowest_empty_eV": 0.445}, "etchant_with_its_waters": {"molecules": "F⁻ + 3 H₂O", "highest_filled_eV": -11.043, "imaginary_modes_counted_as_real_per_cm": ["44i"]}}, "mechanism": "binding first: the metal takes a new group, beside its waters or in place of one, and the bond breaks afterwards", "lowest_path_found": [{"point": "the reactants' complex", "molecules": "Al₂H₈NO₅F + F⁻ + 3 H₂O", "free_energy_at_25_C_kJ_per_mol": {"ωB97M-V": -1.8, "PBE0-D3(BJ)": -9.2, "r²SCAN-D4": -13.8, "LC-ωPBE-D3(BJ)": 1.5, "ωB97M-V in C-PCM": -17.0}, "energy_without_thermal_terms_by_ωB97M-V_kJ_per_mol": -79.6, "centre": "Al6", "centre's_charge": 1.56, "centre's_neighbours": [{"atoms": "Al6–N5", "group": "NH₂(Al), which leaves", "length_ang": 1.914, "bond_order": 0.45, "charge": -1.06, "hydrogen_bonds_accepted": 0}, {"atoms": "Al6–O7", "group": "OH", "length_ang": 1.757, "bond_order": 0.6, "charge": -0.94, "hydrogen_bonds_accepted": 1, "angle_from_the_leaving_atom": 104}, {"atoms": "Al6–O8", "group": "OH", "length_ang": 1.745, "bond_order": 0.62, "charge": -0.97, "hydrogen_bonds_accepted": 1, "angle_from_the_leaving_atom": 112}, {"atoms": "Al6–F9", "group": "F", "length_ang": 1.714, "bond_order": 0.55, "charge": -0.66, "hydrogen_bonds_accepted": 0, "angle_from_the_leaving_atom": 107}]}, {"point": "saddle 1", "what": "Between the two ends of its descents, Al6–F10 forms and H17 moves from F10 to O4.", "unstable_mode_per_cm": "111i", "that_mode_mostly_changes": ["Al6–F10", "F10–H17", "O4–H17"], "free_energy_at_25_C_kJ_per_mol": {"ωB97M-V": 8.1, "PBE0-D3(BJ)": 7.1, "r²SCAN-D4": -2.3, "LC-ωPBE-D3(BJ)": 14.4, "ωB97M-V in C-PCM": -2.6}, "energy_without_thermal_terms_by_ωB97M-V_kJ_per_mol": -70.4, "centre": "Al6", "centre's_charge": 1.53, "centre's_neighbours": [{"atoms": "Al6–N5", "group": "NH₂(Al), which leaves", "length_ang": 1.924, "bond_order": 0.44, "charge": -1.06, "hydrogen_bonds_accepted": 0}, {"atoms": "Al6–O7", "group": "OH", "length_ang": 1.762, "bond_order": 0.58, "charge": -0.94, "hydrogen_bonds_accepted": 1, "angle_from_the_leaving_atom": 117}, {"atoms": "Al6–O8", "group": "OH", "length_ang": 1.751, "bond_order": 0.64, "charge": -0.99, "hydrogen_bonds_accepted": 0, "angle_from_the_leaving_atom": 112}, {"atoms": "Al6–F9", "group": "F", "length_ang": 1.739, "bond_order": 0.49, "charge": -0.65, "hydrogen_bonds_accepted": 1, "angle_from_the_leaving_atom": 101}, {"atoms": "Al6–F10", "group": "F", "length_ang": 2.656, "bond_order": 0.11, "charge": -0.65, "hydrogen_bonds_accepted": 1, "angle_from_the_leaving_atom": 78}], "other_changing_bonds": [{"atoms": "O4–H17", "length_ang": 1.161, "bond_order": 0.46}, {"atoms": "F10–H17", "length_ang": 1.191, "bond_order": 0.36}]}, {"point": "intermediate 1", "what": "an intermediate with the bond whole, and a new group other than water on the metal", "molecules": "Al₂H₈NO₅F₂⁻ + 3 H₂O", "free_energy_at_25_C_kJ_per_mol": {"ωB97M-V": -31.6, "PBE0-D3(BJ)": -24.4, "r²SCAN-D4": -35.7, "LC-ωPBE-D3(BJ)": -20.8, "ωB97M-V in C-PCM": -42.5}, "energy_without_thermal_terms_by_ωB97M-V_kJ_per_mol": -124.7, "centre": "Al6", "centre's_charge": 1.53, "centre's_neighbours": [{"atoms": "Al6–N5", "group": "NH₂(Al), which leaves", "length_ang": 1.934, "bond_order": 0.44, "charge": -1.06, "hydrogen_bonds_accepted": 0}, {"atoms": "Al6–O7", "group": "OH", "length_ang": 1.782, "bond_order": 0.57, "charge": -0.94, "hydrogen_bonds_accepted": 1, "angle_from_the_leaving_atom": 122}, {"atoms": "Al6–O8", "group": "OH₂", "length_ang": 2.065, "bond_order": 0.29, "charge": -0.72, "hydrogen_bonds_accepted": 0, "angle_from_the_leaving_atom": 83}, {"atoms": "Al6–F9", "group": "F", "length_ang": 1.729, "bond_order": 0.54, "charge": -0.67, "hydrogen_bonds_accepted": 0, "angle_from_the_leaving_atom": 118}, {"atoms": "Al6–F10", "group": "F", "length_ang": 1.794, "bond_order": 0.45, "charge": -0.67, "hydrogen_bonds_accepted": 1, "angle_from_the_leaving_atom": 92}]}, {"point": "saddle 2", "what": "Between the two ends of its descents, Al6–N5 breaks.", "unstable_mode_per_cm": "124i", "that_mode_mostly_changes": ["N5–Al6"], "free_energy_at_25_C_kJ_per_mol": {"ωB97M-V": 15.2, "PBE0-D3(BJ)": 16.9, "r²SCAN-D4": 8.3, "LC-ωPBE-D3(BJ)": 28.2, "ωB97M-V in C-PCM": -6.5}, "energy_without_thermal_terms_by_ωB97M-V_kJ_per_mol": -69.5, "centre": "Al6", "centre's_charge": 1.56, "centre's_neighbours": [{"atoms": "Al6–N5", "group": "NH₂(Al), which leaves", "length_ang": 2.919, "bond_order": 0.12, "charge": -1.08, "hydrogen_bonds_accepted": 0}, {"atoms": "Al6–O7", "group": "OH", "length_ang": 1.763, "bond_order": 0.58, "charge": -0.95, "hydrogen_bonds_accepted": 1, "angle_from_the_leaving_atom": 76}, {"atoms": "Al6–O8", "group": "OH", "length_ang": 1.785, "bond_order": 0.52, "charge": -0.89, "hydrogen_bonds_accepted": 2, "angle_from_the_leaving_atom": 79}, {"atoms": "Al6–F9", "group": "F", "length_ang": 1.714, "bond_order": 0.54, "charge": -0.67, "hydrogen_bonds_accepted": 0, "angle_from_the_leaving_atom": 78}, {"atoms": "Al6–F10", "group": "F", "length_ang": 1.731, "bond_order": 0.52, "charge": -0.68, "hydrogen_bonds_accepted": 0, "angle_from_the_leaving_atom": 178}]}, {"point": "the products' complex", "molecules": "AlH₆NO₃ + AlH₂O₂F₂⁻ + 3 H₂O", "free_energy_at_25_C_kJ_per_mol": {"ωB97M-V": -71.0, "PBE0-D3(BJ)": -69.8, "r²SCAN-D4": -76.4, "LC-ωPBE-D3(BJ)": -60.3, "ωB97M-V in C-PCM": -86.0}, "energy_without_thermal_terms_by_ωB97M-V_kJ_per_mol": -156.5, "centre": "Al6", "centre's_charge": 1.6, "centre's_neighbours": [{"atoms": "Al6–N5", "group": "NH₃(Al), which leaves", "length_ang": 3.896, "bond_order": 0, "charge": -0.83, "hydrogen_bonds_accepted": 0}, {"atoms": "Al6–O7", "group": "OH", "length_ang": 1.752, "bond_order": 0.6, "charge": -0.96, "hydrogen_bonds_accepted": 1}, {"atoms": "Al6–O8", "group": "OH", "length_ang": 1.756, "bond_order": 0.57, "charge": -0.93, "hydrogen_bonds_accepted": 2}, {"atoms": "Al6–F9", "group": "F", "length_ang": 1.711, "bond_order": 0.55, "charge": -0.67, "hydrogen_bonds_accepted": 0}, {"atoms": "Al6–F10", "group": "F", "length_ang": 1.72, "bond_order": 0.51, "charge": -0.65, "hydrogen_bonds_accepted": 1}]}], "barrier": {"at_25_C_kJ_per_mol": {"ωB97M-V": 46.8, "PBE0-D3(BJ)": 41.3, "r²SCAN-D4": 44.0, "LC-ωPBE-D3(BJ)": 49.0, "ωB97M-V in C-PCM": 36.1}, "range_over_the_methods_kJ_per_mol": 12.9, "that_range_as_percent_of_ωB97M-V's_barrier": 28, "by_ωB97M-V_it_runs": "from intermediate 1 to saddle 2", "its_parts_by_ωB97M-V_kJ_per_mol": {"energy_in_a_vacuum": 35.6, "the_continuum": 19.6, "zero_point_energy": -8.1, "thermal_enthalpy": -0.5, "minus_T_times_entropy": 0.3}, "the_same_rise_by_the_structures'_B3LYP-D4_kJ_per_mol": 41.2}, "rates": [{"celsius": 25, "barrier_by_ωB97M-V_kJ_per_mol": 46.8, "log10_of_the_rate_per_second_with_1_mol_per_L_of_etchant": {"ωB97M-V": 4.6, "PBE0-D3(BJ)": 5.6, "r²SCAN-D4": 5.1, "LC-ωPBE-D3(BJ)": 4.2, "ωB97M-V in C-PCM": 6.5}}, {"celsius": 80, "barrier_by_ωB97M-V_kJ_per_mol": 47.0, "log10_of_the_rate_per_second_with_1_mol_per_L_of_etchant": {"ωB97M-V": 5.9, "PBE0-D3(BJ)": 6.7, "r²SCAN-D4": 6.3, "LC-ωPBE-D3(BJ)": 5.6, "ωB97M-V in C-PCM": 7.5}}], "net_reaction": {"about": "That bond's reaction with the neutral reagent, between separate molecules in the continuum with no explicit water, each at 1 mol/L but for water, which is pure. The form of [OH][Al]([OH])(<-[OH2])[NH][Al]([OH])(<-[OH2])[F] that is used has NH₂(Al)(Al) and OH(Al) in place of the named form's NH(Al)(Al) and OH₂(Al), since none was found that is clearly lower by ωB97M-V. The form of [NH2][Al]([OH])([OH])<-[OH2] that is used has NH₃(Al) and OH(Al) in place of the named form's NH₂(Al) and OH₂(Al), since none was found that is clearly lower by ωB97M-V. Against eight measured equilibria, ωB97M-V's net reactions are 28 kJ/mol (109%) too favourable for the four in which HF replaces a borate's OH, and 6 (47%) off on average for the rest. Against the NBS tables (Wagman et al., J. Phys. Chem. Ref. Data 11, Suppl. 2, 1982), ωB97M-V in SMD hydrates a lone HF 14 kJ/mol (43%) too weakly, and a water 4 kJ/mol (16%) too strongly, which by itself makes the side with HF too high.", "smiles": "F + [OH][Al]([OH])(<-[OH2])[NH][Al]([OH])(<-[OH2])[F] >> [NH2][Al]([OH])([OH])<-[OH2] + [OH][Al](<-[OH2])([F])[F]", "free_energy_at_25_C_kJ_per_mol": {"ωB97M-V": -88.9, "PBE0-D3(BJ)": -80.3, "r²SCAN-D4": -86.9, "LC-ωPBE-D3(BJ)": -84.1, "CCSD(T)": -93.5, "ωB97M-V in C-PCM": -79.8}, "energy_without_thermal_terms_by_ωB97M-V_kJ_per_mol": -75.1}, "starts_in_the_search": 11158, "series": ["M(OH)F(H₂O)–NHM(OH)₂(H₂O), in which what changes is the element M", "Al(OH)F(H₂O)–NHAl(OH)₂(H₂O) with each etchant"], "structures_ang": {"the separate cluster": ["O 0.957 2.747 -0.684", "Al 0.878 1.086 -0.197", "O 2.203 0.341 0.637", "O 0.548 0.195 -1.786", "N -0.664 0.599 0.818", "Al -1.328 -1.195 0.680", "O -1.091 -1.520 -1.047", "O -0.530 -2.275 1.784", "F -2.986 -1.183 1.078", "H 1.302 3.404 -0.065", "H 3.103 0.472 0.310", "H -0.138 -0.588 -1.641", "H 0.294 0.703 -2.574", "H -1.426 1.239 0.563", "H -1.068 -2.429 -1.379", "H -0.480 0.797 1.810", "H 0.425 -2.395 1.695"], "the reactants' complex": ["O 0.085 0.545 -2.647", "Al -0.743 0.294 -1.119", "O -2.424 0.762 -1.025", "O -0.569 -1.428 -0.629", "N 0.188 1.385 0.136", "Al 0.450 0.775 1.932", "O 1.891 -0.226 1.830", "O -0.991 0.025 2.570", "F 0.717 2.172 2.889", "F -1.726 -2.229 1.254", "O -3.098 1.519 1.557", "O 2.030 -1.888 -0.304", "O 2.695 -0.156 -2.371", "H -0.286 0.131 -3.438", "H -3.090 0.214 -1.462", "H 0.387 -1.718 -0.540", "H -1.144 -1.832 0.283", "H -0.299 2.288 0.181", "H 2.230 -0.629 2.641", "H 1.110 1.611 -0.256", "H -1.267 -0.830 2.172", "H -2.943 1.290 0.612", "H -2.383 1.017 2.017", "H 2.364 -1.323 -1.040", "H 2.057 -1.301 0.497", "H 1.756 0.114 -2.554", "H 3.002 -0.581 -3.186"], "saddle 1": ["O 0.453 0.110 -1.995", "Al -1.049 0.425 -1.139", "O -2.234 1.052 -2.252", "O -1.667 -1.002 -0.227", "N -0.644 1.620 0.289", "Al 0.443 1.078 1.781", "O 1.066 -0.570 1.761", "O -0.158 1.717 3.297", "F 1.889 1.994 1.472", "F -1.705 -0.459 2.058", "O 2.499 1.864 -1.254", "O -0.296 -3.291 -0.504", "O 1.916 -1.709 -0.540", "H 0.413 -0.036 -2.950", "H -3.150 1.136 -1.956", "H -1.220 -1.883 -0.365", "H -1.720 -0.789 0.913", "H -1.541 1.935 0.679", "H 0.386 -1.209 2.021", "H -0.225 2.468 -0.109", "H -0.965 1.289 3.614", "H 2.356 1.949 -0.292", "H 1.787 1.252 -1.548", "H -0.408 -3.729 -1.361", "H 0.586 -2.834 -0.556", "H 1.698 -1.294 0.337", "H 1.492 -1.082 -1.173"], "intermediate 1": ["O -0.772 0.147 2.201", "Al -1.267 -0.185 0.531", "O -0.728 -1.776 0.006", "O -2.974 -0.104 0.136", "N -0.301 1.159 -0.432", "Al 1.631 1.105 -0.355", "O 2.520 -0.288 0.312", "O 1.316 1.684 1.602", "F 2.484 2.593 -0.573", "F 1.751 0.578 -2.065", "O -0.060 -1.408 -2.623", "O 1.449 -1.624 2.427", "O -2.695 -0.309 -2.710", "H -1.426 0.291 2.898", "H 0.016 -2.142 0.507", "H -3.436 0.729 0.302", "H -0.629 2.069 -0.090", "H -0.589 1.125 -1.415", "H 2.829 -0.907 -0.364", "H 2.086 1.588 2.185", "H 0.574 1.167 2.028", "H -0.257 -1.645 -1.682", "H 0.613 -0.698 -2.539", "H 0.630 -1.099 2.543", "H 1.888 -1.167 1.664", "H -2.879 -0.231 -1.748", "H -1.775 -0.653 -2.748"], "saddle 2": ["O 0.178 -1.412 -0.010", "Al 1.066 -0.164 -1.067", "O 1.003 -0.840 -2.693", "O 2.641 -0.112 -0.283", "N 0.096 1.377 -1.016", "Al -2.319 0.997 0.579", "O -1.072 1.347 1.776", "O -2.229 -0.558 -0.292", "F -2.777 2.294 -0.443", "F -3.712 0.788 1.586", "O -1.784 -0.740 -3.061", "O 0.326 -0.892 2.544", "O 2.900 0.069 2.384", "H -0.818 -1.224 -0.122", "H 1.330 -1.740 -2.825", "H 3.341 0.391 -0.721", "H -0.465 1.630 -1.828", "H 0.536 2.233 -0.678", "H -0.275 1.698 1.354", "H -2.942 -1.179 -0.087", "H 0.318 -1.310 0.991", "H -2.003 -0.638 -2.108", "H -0.803 -0.815 -3.056", "H 1.249 -0.551 2.629", "H -0.228 -0.082 2.396", "H 3.580 -0.564 2.660", "H 2.863 -0.003 1.390"], "the products' complex": ["O 2.717 -1.135 0.518", "Al 1.372 -0.191 1.134", "O 1.579 0.610 2.681", "O -0.092 -1.138 1.069", "N 1.156 1.354 -0.032", "Al -1.490 -0.344 -2.333", "O -2.703 0.497 -1.389", "O -0.944 -1.792 -1.502", "F -2.060 -0.693 -3.907", "F -0.085 0.631 -2.516", "O 1.778 -2.380 -1.800", "O -2.223 0.558 1.327", "O -0.608 2.383 2.724", "H 2.169 -1.957 -1.001", "H 1.691 0.073 3.477", "H -0.376 -1.457 0.183", "H -2.447 0.633 0.368", "H 0.509 2.035 0.381", "H -3.112 1.287 -1.769", "H 0.816 -2.189 -1.726", "H -1.510 -2.576 -1.511", "H 2.036 1.852 -0.197", "H 3.585 -0.715 0.444", "H 0.772 1.106 -0.959", "H -1.471 -0.088 1.321", "H 0.179 1.798 2.813", "H -1.239 1.837 2.203"]}, "run_times": ["search by a learned potential (OrbMol-v2) plus a model of solvation (27 atoms): 668 s on 32 vCPUs (AMD EPYC).", "convergence of saddles, with the descents to their ends, by B3LYP-D4 in C-PCM water, in PySCF, 2 runs (27 atoms): 637 to 703 s each on 8 vCPUs (AMD EPYC, Intel Xeon).", "relaxation of the lowest candidates by B3LYP-D4 in C-PCM water, in PySCF, 4 runs (17 to 27 atoms): 157 to 497 s each on 8 vCPUs (AMD EPYC, Intel Xeon).", "search by a learned potential (OrbMol-v2) plus a model of solvation, 10 runs (10 to 27 atoms): 48 to 1,100 s each on 16 vCPUs (AMD EPYC, Intel Xeon).", "vibrations by B3LYP-D4 in C-PCM water, in PySCF, 5 runs (27 atoms): 483 to 682 s each on 32 vCPUs (AMD EPYC, Intel Xeon).", "def2-TZVPD single points in PySCF, in four functionals in SMD water, and in ωB97M-V also in C-PCM and a vacuum, 5 runs (27 atoms): 463 to 847 s each on 8 vCPUs (AMD EPYC, Intel Xeon).", "vibrations by B3LYP-D4 in C-PCM water, in PySCF (17 atoms): 214 s on 16 vCPUs (AMD EPYC).", "relaxation of the lowest candidates by B3LYP-D4 in C-PCM water, in PySCF, 4 runs (2 to 11 atoms): 12 to 152 s each on 4 vCPUs (AMD EPYC, Intel Xeon).", "vibrations by B3LYP-D4 in C-PCM water, in PySCF, 4 runs (2 to 11 atoms): 7 to 144 s each on 4 vCPUs (AMD EPYC, Intel Xeon).", "search by a learned potential (OrbMol-v2) plus a model of solvation, 2 runs (2 to 8 atoms): 11 to 169 s each on 4 vCPUs (AMD EPYC).", "def2-TZVPD single points in PySCF, in four functionals in SMD water, and in ωB97M-V also in C-PCM and a vacuum, 5 runs (2 to 17 atoms): 11 to 362 s each on 4 vCPUs (AMD EPYC, Intel Xeon)."]}